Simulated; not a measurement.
{"formula": "NbCo3In2", "space_group": "P4/mmm", "property": "Bader charges", "method": {"name": "r²SCAN, with Bader's analysis of the density", "program": "our DFT code", "known_error": "In our tests on over 100 crystals, our DFT code's and VASP's mean charges of an element differed by 0.01 e in the median, and by about 0.3 e at most, in perchlorates, where our DFT code's match a calculation with all the electrons."}, "notes": ["Sites are numbered by element in the order of the structure's list, and are given only where an element's atoms differ by 0.05 e or more.", "A Bader charge is not an oxidation state: in a salt it's usually smaller, and in an alloy it also counts how the atoms share the space.", "Our own script averages the atoms' charges, and gives any maximum of the density on a bond between two like atoms of a non-metal or metalloid to those atoms.", "Electrons between the atoms, as in an electride, count as an atom's unless the density has a maximum there.", "The remaining notes are on the crystal's structure and ground state.", "r²SCAN puts the magnetic metals Cr, Fe and Co too low in energy beside many of their compounds, so one that has been made can seem unstable, most of all where that element is among its competing phases.", "r²SCAN can give a metal moments that are too large, or that the real one lacks, and can choose the wrong order."], "structure": {"cell": {"a": 3.108, "c": 9.405}, "sites": [["Nb", "1a", 0, 0, 0], ["Co", "1d", 0.5, 0.5, 0.5], ["Co", "2h", 0.5, 0.5, 0.1529], ["In", "2g", 0, 0, 0.329]], "relaxed_in": "r²SCAN", "starting_structure": "a guess, made by putting other elements into a known structure and scaling its cell"}, "values": {"mean_charges_e": {"Nb": 0.99, "Co": -0.47, "In": 0.21}, "charges_of_unlike_sites_e": {"Co1": -0.28, "Co2": -0.57}, "mean_basin_volumes_Å3": {"Nb": 13.9, "Co": 14.2, "In": 17.1}}, "ground_state": {"method": "r²SCAN", "program": "our DFT code", "energy_above_hull_meV_per_atom": 116, "magnetic_order": "antiferromagnetic"}, "run_times": {"this_property": ["Our DFT code, r²SCAN single point with Bader charges (12 atoms, 512 k-points, spin-polarised): 30 s on 16 vCPUs (AMD EPYC)."]}}